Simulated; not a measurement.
{"formula": "NaAgGeF6", "space_group": "P-31c", "property": "orbital make-up of the electronic states", "method": {"name": "r²SCAN, with Löwdin's projections of the states", "program": "our DFT code", "known_error": "In our tests on 61 crystals, our DFT code and VASP agreed within 0.05 eV on a centre and 1 point on a share nine times in ten, but another choice of orbitals often changes a share by 10 to 60% of itself, and typically moves a centre by 0.1 eV, or by 0.3 for an early metal's d and 0.7 for a metal's p."}, "notes": ["Our DFT code projects the states on free atoms' orbitals, made orthogonal by Löwdin's method, and our own script averages over energy, so counts and shares are approximate.", "A shell's centre is the mean energy of the middle 80% of its filled states, over all its element's atoms, and its marks are the means around their 10% and 90% points. Its count includes its share of the bonds, so a formally empty shell has one too.", "What a shell has below the lowest energy that is counted, as in the 2s bands of N, O and F, is left out, so its count can be short.", "Energies are from the valence-band top, and states are counted down to −12 eV, or −17 for Ge 4s. A shell may have gaps between its marks, so its centre is a mean and needn't be a level. Weight in a distant band can pull a mark far out, and the centre too.", "The shares of the highest filled and the lowest empty state are means over any states that are degenerate with them. Those within 0.3 eV can differ, since a flatter band nearby can outweigh that state.", "The remaining notes are on the crystal's structure and ground state.", "r²SCAN puts Cu's and Ag's filled d levels too high, so such a compound's gap is typically 1 to 2 eV too narrow, and can close."], "caution": "Some of these results are doubtful; see the notes after them.", "values": {"filled_shells": {"Ag 4d": {"electrons_per_atom": 10.0, "centre_eV": -0.53, "lower_mark_eV": -1.6, "upper_mark_eV": -0.1}, "Ge 4s": {"electrons_per_atom": 0.5, "centre_eV": -8.86, "lower_mark_eV": -8.9, "upper_mark_eV": -8.8}, "Ge 4p": {"electrons_per_atom": 0.7, "centre_eV": -6.16, "lower_mark_eV": -6.3, "upper_mark_eV": -5.1}, "F 2p": {"electrons_per_atom": 5.6, "centre_eV": -4.1, "lower_mark_eV": -6.4, "upper_mark_eV": -2.9}}, "shares_within_0.3_eV_of_the_valence_band_top_percent": {"Ag 4d": 87, "F 2p": 11, "the rest": 1}, "shares_within_0.3_eV_of_the_conduction_band_bottom_percent": {"Ge 4s": 12, "F 2p": 6, "the rest": 81}, "shares_of_the_highest_filled_state_percent": {"Ag 4d": 85, "F 2p": 15, "the rest": 1}, "shares_of_the_lowest_empty_state_percent": {"Ge 4s": 12, "F 2p": 5, "the rest": 84}}, "structure": {"cell": {"a": 5.574, "c": 9.364}, "sites": [["Na", "2c", "1/3", "2/3", 0.25], ["Ag", "2b", 0, 0, 0], ["Ge", "2d", "2/3", "1/3", 0.25], ["F", "12i", 0.0633, 0.4027, 0.6407]], "relaxed_in": "r²SCAN", "starting_structure": "a calculated one from the Alexandria database"}, "ground_state": {"method": "r²SCAN", "program": "our DFT code", "energy_above_hull_meV_per_atom": 17, "magnetic_order": "none"}, "notes_on_the_results": {"notes": ["The rest of the states lies in shells that aren't named, such as most elements' outer s, or in no orbital, as between the atoms. At the conduction-band bottom it is so large that the named shells are a poor description. Most metals' empty p shells aren't projected on, so their neighbours' counts and shares take in part of that weight."]}, "run_times": {"this_property": ["Our DFT code, r²SCAN single point with density of states (18 atoms, 75 k-points, 864-point k-mesh for the density of states): 29 s on 16 vCPUs (Intel Xeon)."]}}